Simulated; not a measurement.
{"step": "Ni(CH2CHCH2)2* → Ni(CH2CHCH2)(CH2CCH2)* + H*", "covered_by": "CH2CHCH2*, 6 in the cell, or 5.2 a nm²", "face": "NiSi₂(111)", "about": "Part of a network of reactions for the thermal atomic layer deposition of NiSi2 on itself. The slab was cut from the crystal at rev-vdW-DF2's lattice (a = 5.437 Å), and is 10.9 Å thick, with its lowest 50% of atoms held and Si outermost. In rev-vdW-DF2 it had the lowest surface energy of 18 endings of 9 low-index faces that aren't polar, each in its smallest cell, at chemical potentials midway between those of the film's equilibria with its two neighbouring solids. In rev-vdW-DF2's tests of this slab with Cl, CO and an adatom, a finer k-mesh than the energies' moved an energy of adsorption by up to 0.02 eV (2.5%), a wider cell (where the site was the same) by 0.009 eV (1.1%), and more held layers by 0.01 eV (1.2%), where the percentages are of those energies' mean size.", "method": "Plane-wave PAW DFT in our DFT code. rev-vdW-DF2 made the structures and vibrations, from starts that learned potentials proposed, and r²SCAN+rVV10, optB88-vdW and RPBE are single points on those structures. optB88-vdW is close kin to rev-vdW-DF2, so their agreement shows little. RPBE has no dispersion, so it binds large fragments too weakly, to the slab and to each other. A star marks what is adsorbed. Energies are electronic, with no zero-point energy unless they say so. PET-MAD ran with D3 dispersion. The slab is Ni36Si72, with its lowest 54 atoms held, in a cell of 1.15 nm² by 30 Å, with a dipole correction. Its k-mesh is 2×2 shifted for structures and 3×3 shifted for energies, which are extrapolated from a Gaussian smearing of 0.2 eV. Each energy had a search for lower electronic states. rev-vdW-DF2's also tested for a magnet, and the other methods have spin only where it found one. In a bond or a structure the slab's atoms are marked (s) and the layer's (l), and z is from the slab's highest atom under the layer alone. Atoms count as bonded within 1.22 times the sum of their covalent radii plus 0.1 Å, and hollows of different stacking aren't told apart. Wavenumbers are with the slab held still, so by the reduced mass the stretch of a bond to one of its atoms is too low, by up to about half where that atom is much the lighter. The layer is held still too, so the stretch of a heavy atom's bond to one of its light atoms can be several times too low. The layer's copies are spectators, and whatever the equation names is added to them. Every structure has that same count, which stay whole on the slab but are arranged anew, and its energy is taken against the layer alone, as its own search arranged it, which needn't be the lowest way. What is added can squeeze the spectators into the rest of a small cell, which can cost more than on a wide face at this coverage. Only a metal atom that is added, bare or in a complex, may bond to spectators, and not if one of its ligands is their like. Any other bond to one counts as another species, and so as another step. Whether such a layer would form, or last at a process's temperature, isn't tested here. Each reactant and product is at its lowest found, in a cell of its own with the whole layer. But Ni(CH2CHCH2)2* was sought by landing the free molecule, so a lower form may lie behind a barrier. A path may pass through such a form, and the values still count from the given one.", "the_layer_alone_in_rev-vdW-DF2": {"copies_by_their_bonds": {"C to 1 Si": 4, "C to 1 Si (×3)": 2}, "it_rebuilds_the_face": "It moves atoms of the slab by up to about 0.9 Å."}, "search": "The learned potential PET-MAD began 18 scans and 40 guesses with the bonds half made, tried tops in 112 further arrangements of the spectators, and refined the lowest. DFT tried 2 of its lowest paths, and a lower one may exist. Moves between sites, of the spectators too, are taken to be faster than the step.", "known_errors": ["Against 15 barriers of small molecules on Ru, Rh, Ir and NiAl, derived from measurements (three are those of functionals that match molecular beams, one of them RPBE), the mean absolute error was 0.41 eV (46% of the mean size) in rev-vdW-DF2, 0.50 (55%) in r²SCAN+rVV10, 0.35 (39%) in optB88-vdW and 0.16 (18%) in RPBE. On average rev-vdW-DF2 put the 7 from the gas 0.56 eV (77%) too low, the 5 splittings on the surface 0.29 eV (31%) too low and the 3 recombinations 0.28 eV (22%) too high. In rev-vdW-DF2, 29 differences between them of over 0.2 eV (0.87 on average) were 58% off, and 86% had the right sign. So rev-vdW-DF2 missed our pass mark (0.2 eV and 25%, with differences under 50% off and 85% right in sign). RPBE met it. Trends between faces are barely tested. No measured case had a halogen, a precursor or a large ligand, or was on Mo or a silicide.", "In all 26 whole reactions that were checked against tabulated enthalpies (of metal halides, carbonyls and RuO₄), all four methods put the way from the gaseous precursor to the film too far uphill, by a mean 1.6 to 1.9 eV a molecule (47% to 57% of the mean size). Their spread doesn't show this error, and how it's shared among the steps is unknown.", "That check is of clean faces. Among spectators only two values were checked, water's binding among O on Ru and CO's barrier to burning among O on Rh (with 0.44 of a layer, against the measured 0.5), and the mean absolute error was 0.18 eV (20% of the mean size) in rev-vdW-DF2, 0.33 (37%) in r²SCAN+rVV10, 0.18 (21%) in optB88-vdW and 0.27 (30%) in RPBE. These are too few for a pass.", "A lower arrangement may exist. A fragment that is no step's reactant has seldom had such a start.", "Of 161 random states and tops on covered faces, a search twice as long from another seed found one lower by over 0.1 eV for 29 (18%), by 1.12 eV at most, and only a higher one for 25. It found one for 1 of the 2 that had none.", "In 14 random cases with no spin in the narrower cells, VASP's r²SCAN+rVV10 gave the saddles' heights over their two ends within 0.008 eV of this program's on average (1.0% of their mean size), and 0.04 eV at worst."], "outcome": "The top is a saddle that was converged on DFT's forces, with a negative curvature along its mode. DFT relaxations from its two sides gave the structures before and after it. Those could stop at 0.05 eV/Å, so either may be a shelf and no true minimum.", "top_above_the_reactants_eV": {"covered": {"r²SCAN+rVV10": 2.37, "optB88-vdW": 2.72, "RPBE": 3.76}, "clean": {"rev-vdW-DF2": 1.43, "r²SCAN+rVV10": 1.5, "optB88-vdW": 1.45, "RPBE": 1.41}}, "top_above_the_free_molecule_eV": {"covered": {"r²SCAN+rVV10": 1.75, "optB88-vdW": 1.92, "RPBE": 4.07, "signs": "agree"}, "clean": {"rev-vdW-DF2": -1.47, "r²SCAN+rVV10": -1.68, "optB88-vdW": -1.53, "RPBE": -0.11}}, "rise_of_the_top_from_the_clean_face_eV": {"r²SCAN+rVV10": 3.42, "optB88-vdW": 3.46, "RPBE": 4.19, "signs": "agree"}, "rates": {"about": "By transition-state theory, at kT/h over the highest in free energy of the top and the two sides, with no tunnelling, diffusion or count of equivalent paths. Where two fragments meet, a constant is per site, and is to be multiplied by both coverages. The adsorbate's atoms vibrate harmonically on a rigid slab, with imaginary modes and those under 50 cm⁻¹ raised to that, which understates the entropy of what is loosely bound. They leave out the layer's own vibrations and the entropy of its arrangements. The products apart have no energy here, so no rise to them is counted.", "°C": [200, 300, 400], "forward": {"rev-vdW-DF2_zero_point_change_to_the_top_eV": -0.14, "rev-vdW-DF2_prefactor_over_the_top_at_300_°C_per_s": "1.6e+11", "log10_rate_constant_per_s": {"rev-vdW-DF2": [-14.5, -10.0, -6.8], "r²SCAN+rVV10": [-12.6, -8.4, -5.5], "optB88-vdW": [-16.3, -11.5, -8.1], "RPBE": [-27.3, -20.6, -15.9], "range": [14.7, 12.2, 10.4], "range_without_RPBE": [3.7, 3.1, 2.6]}}, "from_the_gas": {"about": "Of an ideal gas that is trapped at every collision, and then either leaves or takes this step, on 15 sites a nm². It assumes a free way to where the path begins, which may be a ready hole in the layer, so the real chance may be orders of magnitude lower.", "collisions_per_site_and_s_at_10_Pa": [6800.0, 6200.0, 5700.0], "log10_chance_per_collision_if_the_way_in_is_free": {"rev-vdW-DF2": [-25.3, -21.7, -19.1], "r²SCAN+rVV10": [-23.0, -19.8, -17.5], "optB88-vdW": [-24.8, -21.3, -18.8], "RPBE": [-47.8, -40.2, -34.9], "range": [24.8, 20.4, 17.4], "range_without_RPBE": [2.3, 1.9, 1.6]}}}, "in_rev-vdW-DF2": {"apart": {"Ni(CH2CHCH2)2*": "it lies clear of the slab", "H*": "H to 1 Si"}, "along_the_path": {"before": {"eV_against_the_top_on_the_structures_mesh": -2.3, "parting_C13–H14_Å": 1.1, "bonded": "it lies clear of the slab"}, "top": {"eV_against_the_top_on_the_structures_mesh": 0.0, "parting_C13–H14_Å": 1.22, "bonded": "C to 1 Si"}, "after": {"eV_against_the_top_on_the_structures_mesh": -1.16, "parting_C13–H14_Å": 2.27, "bonded": "C to 1 Si; H to 1 Ni and 1 Si"}}, "at_the_top": {"bonds_to_the_slab_Å": {"C13–Si(s)": [1.92]}, "own_bonds_Å": {"Ni1–C2": 2.07, "Ni1–C5": 1.97, "C2–C5": 1.42, "Ni1–C7": 2.05, "C5–C7": 1.41, "Ni1–C10": 1.93, "C10–C13": 1.5, "C13–H14": 1.22, "Ni1–C15": 1.93, "C13–C15": 1.49}, "bader_charge_e": -0.85, "bader_charges_e": {"Ni1": 0.54, "C2": -0.16, "C5": -0.08, "C7": -0.15, "C10": -0.18, "C13": -0.67, "C15": -0.19}, "work_function_eV": {"the_layer_alone": 3.99, "with_it": 4.24}, "wavenumbers_cm-1": "293i 54 67 83 111 121 129 217 244 270 336 353 375 411 478 521 530 621 644 676 734 749 814 851 873 898 916 951 963 993 995 1005 1118 1139 1203 1206 1368 1375 1390 1446 1484 1760 2904 2923 3012 3015 3018 3101 3106 3107 3142", "to_the_nearest_spectators_Å": ["H16–H(l) 1.72", "H14–H(l) 2.10", "H12–C(l) 2.23"], "structure_Å": "Ni1 0.00 0.00 3.21; C2 -0.13 -1.66 4.43; H3 0.48 -2.42 3.94; H4 -1.09 -2.02 4.82; C5 0.49 -0.55 5.04; H6 -0.06 0.01 5.80; C7 1.63 0.06 4.46; H8 2.00 1.00 4.86; H9 2.37 -0.55 3.92; C10 0.19 1.66 2.23; H11 -0.21 2.42 2.93; H12 1.17 1.93 1.85; C13 -0.78 1.07 1.24; H14 -1.56 1.85 0.71; C15 -1.53 0.06 2.03; H16 -2.02 -0.74 1.47; H17 -2.21 0.51 2.77; Si(s) -0.22 0.82 -0.58; H(l) -2.13 -2.40 1.92; H(l) -1.45 3.69 1.72; C(l) 2.48 3.70 2.19"}}, "notes": ["Ni(CH2CHCH2)2* is bound differently on the clean face (Ni to 1 Ni and 2 Si; C to 1 Si (×2)), so the two faces' values are of unlike states.", "The two faces' tops are bound in unlike ways, so their difference includes a change of path.", "In RPBE the reactant lies above the free molecule at this structure, so barriers and rates from that state mean little there."], "doubts": ["Some of these results are doubtful; see the notes after them."], "notes_on_the_results": {"doubts": ["Ni(CH2CHCH2)2*, with the layer, moves an atom of the slab by about 0.92 Å, so it doesn't simply lie on the face as that was cut.", "On PET-MAD 12 of 112 starts of Ni(CH2CHCH2)2* broke up, so it may split where it reaches the slab, as most of those starts put it in a ready hole in the layer. Its state is only the lowest that stayed whole.", "H*, with the layer, moves an atom of the slab by about 1.35 Å, so it doesn't simply lie on the face as that was cut.", "The top, with the layer, moves an atom of the slab by about 1.16 Å, so it doesn't simply lie on the face as that was cut."]}, "run_times": ["a search for a fragment's layers with the learned potential PET-MAD (196 atoms): 9,263 s on 16 vCPUs (AMD EPYC).", "anneals by molecular dynamics, and relaxations with a learned potential, and not DFT (156 atoms): 119 s on one shared H100.", "relaxations with a learned potential, and not DFT (156 atoms): 1 s on one shared H100.", "rev-vdW-DF2 relaxation of a slab in our DFT code, 5 runs (156 atoms): 159 to 565 s each on 16 vCPUs (AMD EPYC, Intel Xeon).", "rev-vdW-DF2 single point on a slab in our DFT code, with a search for lower electronic states, 3 runs (156 to 173 atoms): 41 to 1,498 s each on 16 vCPUs (AMD EPYC, Intel Xeon).", "a search for a fragment's poses with the learned potential PET-MAD (125 atoms): 778 s on 16 vCPUs (AMD EPYC).", "a search for a step's saddles with the learned potential PET-MAD, 2 runs (125 to 173 atoms): 1,811 to 5,563 s each on 16 vCPUs (AMD EPYC, Intel Xeon).", "a search for a fragment's poses among spectators with the learned potential PET-MAD (173 atoms): 8,618 s on 16 vCPUs (Intel Xeon).", "rev-vdW-DF2 search for a saddle and its ends in our DFT code, with the learned potential PET-MAD choosing the steps, 2 runs (173 atoms): 3,630 to 5,310 s each on 16 vCPUs (Intel Xeon).", "r²SCAN+rVV10 single point on a slab in our DFT code, with a search for lower electronic states, 2 runs (156 to 173 atoms): 301 to 720 s each on 16 vCPUs (AMD EPYC, Intel Xeon).", "optB88-vdW single point on a slab in our DFT code, with a search for lower electronic states, 2 runs (156 to 173 atoms): 97 to 101 s each on 16 vCPUs (AMD EPYC, Intel Xeon).", "RPBE single point on a slab in our DFT code, with a search for lower electronic states, 2 runs (156 to 173 atoms): 82 to 98 s each on 16 vCPUs (AMD EPYC, Intel Xeon).", "rev-vdW-DF2 relaxation of a held top in our DFT code, with the learned potential PET-MAD choosing the steps (173 atoms): 228 s on 16 vCPUs (Intel Xeon).", "rev-vdW-DF2 force constants of an adsorbate by finite differences in our DFT code, 3 runs (173 atoms): 1,093 to 1,723 s each on 16 vCPUs (Intel Xeon)."]}